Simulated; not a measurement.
{"formula": "Ca2CuGa7", "space_group": "P4mm", "property": "optical response and colour of a metal", "method": {"name": "r²SCAN", "program": "dft", "known_error": "In our tests on 21 metals, its reflectance near 633 nm missed the measured one by 4 percentage points in the median, but by 19 to 28 in copper, TiN and AuAl₂, and in an earlier test by 38 in VN."}, "notes": ["The spectrum is that of independent particles, without local fields or spin–orbit coupling. The free electrons' damping isn't calculated, but taken as 0.1 eV. The transitions between bands are smeared by 0.1 eV, and their lifetimes, which would smooth peaks and dips, are left out.", "A reflectance is a flat surface's at normal incidence, and the colour is that of its mirror reflection in daylight. They and ε are means over polarisations. The film is free-standing and has that mean ε, and the sunlight is AM1.5G. The sphere is far smaller than the wavelength, and a value for a range is a mean over photon energy.", "The lowest plasmon is taken as the first energy at which ε₁ rises through zero with an ε₂ under 2, or under 5 if that zero is sharp. The strongest peak of energy loss can lie far higher. Over 8 eV ε₁ often grazes zero, so the plasmon can be many eV wide, and another zero could have counted. Its energy hasn't been tested against measurement."], "caution": "The crystal's structure or ground state is in some doubt; see the notes after the results.", "values": {"unscreened_plasma_energy_of_free_electrons_eV": 5.1, "least_unscreened_plasma_energy_over_polarisations_eV": 2.12, "polarisation_of_plasmon_and_onset": "across c", "lowest_plasmon_eV": 13.42, "interband_onset_eV": null, "reflectance_percent": {"450 nm": 62, "550 nm": 60, "633 nm": 62, "650 nm": 62}, "permittivity_at_633_nm": {"ε1": -0.13, "ε2": 34}, "interband_ε2": {"0.5 eV": 29, "0.75 eV": 31, "1 eV": 20, "1.25 eV": 16, "1.5 eV": 24, "2 eV": 32, "3 eV": 20, "5 eV": 6.2}, "plasmonic_quality_−ε1/ε2_at_633_nm": 0.0, "colour_CIELAB": {"L*": 82, "a*": 1, "b*": -1, "C*": 2}, "sunlight_absorbed_by_an_opaque_piece_percent": 38, "daylight_through_a_10_nm_film_percent": 14, "width_of_hyperbolic_range_eV": 0.18, "absorption_of_a_small_sphere_in_water_um2_per_um3": {"400 to 700 nm": 10, "700 to 1350 nm": 4.8}, "mean_interband_ε2_from_800_to_2500_nm": 24}, "structure": {"cell": {"a": 4.146, "c": 10.996}, "sites": [["Ca", "1a", 0, 0, 0], ["Ca", "1b", 0.5, 0.5, 0.4883], ["Cu", "1a", 0, 0, 0.3768], ["Ga", "1a", 0, 0, 0.5947], ["Ga", "1b", 0.5, 0.5, 0.1073], ["Ga", "1b", 0.5, 0.5, 0.8827], ["Ga", "2c", 0.5, 0, 0.2522], ["Ga", "2c", 0.5, 0, 0.7415]], "relaxed_in": "r²SCAN", "starting_structure": "a guess, made by putting other elements into another crystal's structure, and relaxing or resizing it with learned potentials"}, "ground_state": {"method": "r²SCAN", "program": "dft", "energy_above_hull_meV_per_atom": 0, "magnetic_order": "none"}, "notes_on_the_results": {"notes": ["The free electrons' plasma energy is 5.10 eV (6.1 across c and 2.1 along c). The plasmon is given for light polarised across c, where the crystal conducts best. That polarisation's ε₁ first rises through zero at 1.37 eV, but with an ε₂ of 14 that is too damped to count as a plasmon. The lowest zero that is sharp, or has little loss, is the plasmon at 13.42 eV.", "Up to 8 eV, the mean ε₂ of the transitions between bands has a local peak of 36 at 1.9 eV. For light polarised across c, the ε₂ of the transitions between bands is already over 1 at 0.3 eV, the lowest energy that is looked at, so no onset is given. A clear window, in which it stays under 1 just above the plasmon, is looked for only where the plasmon lies under 5 eV.", "At 633 nm, by axis, ε is −2.9 + 35i across c and 5.4 + 33i along c. Depending on the polarisation, it reflects 64% across c and 59% along c, a contrast of 4 points by the unrounded values.", "Between 0.5 and 5 eV, a small sphere of it in water absorbs with its most prominent peak at 1.32 eV, where its cross-section for each volume is 7.8 μm² per μm³ and ε is −3.3 + 13i for the polarisation that absorbs most. By 5 eV that cross-section has risen further, to 73. The sphere's plasmon needs ε₁ near −3.5 and a small ε₂.", "From 0.98 eV to 1.16 eV the crystal is hyperbolic: ε₁ is negative for one polarisation and positive for another, and in both larger in size than ε₂. The loss matters least at 1.10 eV, where ε is −21 + 18i across c and 25 + 22i along c. Its lower end is set by the positive ε₁, and just beyond it ε is 20 + 21i along c. Its upper end is set by the negative ε₁, and just beyond it ε is −15 + 16i across c.", "The remaining notes are on the crystal's structure and ground state.", "Learned potentials relaxed some other structures of this formula and put them higher, and DFT didn't calculate them, so one may still be lower."]}, "run_times": {"this_property": ["r²SCAN single point with independent-particle optics (10 atoms, 324 k-points, 162-point k-mesh for the optics, 132 bands, k·p interpolation between the k-points): 86 s on 4 vCPUs (AMD EPYC)."]}}